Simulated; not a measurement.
{"formula": "Au", "space_group": "Fm-3m", "property": "surface energy and work function", "of": {"face": "(1 0 0)", "termination": "Au, with Au at 2.06 Å beneath it as cut"}, "method": {"name": "r²SCAN on a slab", "program": "dft", "known_error": "In our r²SCAN tests, work functions were 0.2 eV too low on average and up to 0.7 (37 faces of 16 crystals), and five elements' mean surface energies within 21% of measurement; compounds' are untested."}, "notes": ["The surface stress is rough: in our test on one face of a metal, it went from 0.8 to 1.9 N/m with the mesh and the thickness.", "The cut breaks 47.0 Au–Au (2.92 Å) bonds per nm², for the two new faces together.", "The slab is bare and stoichiometric. A learned potential (PET-OMat) chose its cut and starting positions, from which r²SCAN relaxed it. A reconstruction may have been missed, and no other thickness was tried.", "The values leave out spin–orbit coupling."], "structure": {"cell": {"a": 4.124}, "sites": [["Au", "4a", 0, 0, 0]], "relaxed_in": "r²SCAN", "starting_structure": "a measured one from the Crystallography Open Database", "slab": {"atoms": 8, "thickness_A": 16.5, "surface_cell": {"a": 2.92, "b": 2.92, "gamma": 90.0}}}, "values": {"surface_energy_J_per_m2": 1.05, "work_function_eV": 5.11, "tensile_surface_stress_averaged_over_directions_N_per_m": 2.4, "outer_atoms_move_out_from_slab_middle_A": {"Au": -0.04}}, "measured": ["The measured work function is 5.13 eV, by ultraviolet photoemission, on a sputter-cleaned sample (Greczynski, arXiv:2405.10919, 2024).", "The measured work function is 5.22 eV, on the (100) face, by photoemission, on a single crystal (quoted by Patra et al., arXiv:1702.08515, 2017).", "The measured work function is 5.16 ± 0.22 eV, on the (110) face (quoted by Patra et al., arXiv:1702.08515, 2017).", "The measured work function is 5.3 ± 0.1 eV, on the (111) face, by ultraviolet photoemission, on a single crystal (Stummo et al., Langmuir, 2023).", "A measured value depends on the face, and on how clean and flat the surface was.", "Measured on Au (fcc, Fm-3m): mean surface energy 1.4 J/m².", "Measured on Au (Fm-3m): mean surface energy 1.41 J/m² (near melting point).", "Measured on Au (Fm-3m): mean surface energy 1.4 J/m² (solid-vapor).", "Measured: work function 5.22 eV (fcc, single crystal, (100) face).", "Measured: work function 5.22 eV ((100) face)."], "ground_state": {"method": "r²SCAN", "program": "dft", "energy_above_hull_meV_per_atom": 0, "magnetic_order": "none"}, "run_times": {"this_property": ["The learned potential PET-OMat, screening and relaxations of candidate slabs, 3 runs (at most 112 atoms): from 20 s (1 face) to 31 s (7 faces) on 16 vCPUs, summing to 76 s.", "r²SCAN relaxation in a fixed cell, 2 runs (169 k-points, cell with vacuum): 26 s (7 atoms, 5 steps) and 31 s (8 atoms, 3 steps) on 4 vCPUs (AMD EPYC).", "r²SCAN relaxation in a fixed cell, 2 runs (cell with vacuum, 4 steps): 26 s (11 atoms, 117 k-points) and 66 s (22 atoms, 65 k-points) on 16 vCPUs (AMD EPYC).", "r²SCAN single point, 6 runs: from 14 s (1 atom, 11,552 k-points) to 86 s (11 atoms, 266 k-points, cell with vacuum) on 4 vCPUs, summing to 3.5 min.", "r²SCAN single point, 2 runs: 17 s (2 atoms, 5,985 k-points) and 37 s (22 atoms, 133 k-points, cell with vacuum) on 16 vCPUs (AMD EPYC).", "Together these used 77 vCPU-minutes.", "These runs were for 4 cuts of its faces together."]}}